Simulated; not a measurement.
{"formula": "LaMnTeO6", "space_group": "C2/c", "property": "effective masses", "method": {"name": "r²SCAN+U without spin–orbit coupling or phonons, as the bare bands' conductivity masses, averaged over each edge's carriers at 300 K", "program": "The DFT code and BoltzTraP2 26.3.1"}, "notes": ["A carrier's mass is the harmonic mean over directions.", "The distance to the next band is the least at one k-point, among the states within 0.1 eV of the edge.", "A density-of-states mass is that of one band with both spins which would hold as many carriers.", "The moments are held in their order, which a real crystal may have lost at 300 K. Another order, even of nearly the same energy, can halve or double a heavy mass.", "These masses can depend strongly on the U, and with the same U two codes differed by a quarter in one of our tests. Real carriers in such a crystal may hop as small polarons, which are left out.", "Coordinates of k are in the reciprocal axes of the conventional cell.", "The remaining notes are on the crystal's structure and ground state.", "In our tests on oxides, the gap in r²SCAN with a U missed measured ones by 0.5 eV on average, and was about as often too wide as too narrow.", "r²SCAN+U can choose the wrong magnetic order, or give one to a crystal that really has none.", "With a U, an order of the d orbitals can distort a crystal far more than it really does."], "caution": "Some of these results are doubtful; see the notes after them.", "values": {"electron_mass_mₑ": 3.6, "electron_masses_by_direction_mₑ": {"along b": 2.7, "at 14° from the normal to the bc plane": 2.8, "at 14° from c": 10}, "electron_density_of_states_mass_mₑ": 2.0, "effective_density_of_conduction_states_at_300_K_per_cm3": 7.3e+19, "conduction_bottom_at": "zone-boundary point k = (0, 1, 0)", "distance_to_the_next_conduction_band_of_its_spin_eV": 0.0, "distance_to_the_conduction_bottom_of_the_other_spin_eV": 1.03, "hole_mass_mₑ": 3.8, "hole_masses_by_direction_mₑ": {"at 31° from [10−1]": 1.9, "at 5° from [101]": 5.6, "along b": 11}, "hole_density_of_states_mass_mₑ": 2.6, "effective_density_of_valence_states_at_300_K_per_cm3": 1e+20, "valence_top_at": "Γ", "distance_to_the_next_valence_band_of_its_spin_eV": 0.0, "distance_to_the_valence_top_of_the_other_spin_eV": 1.69}, "structure": {"cell": {"a": 5.342, "b": 8.825, "c": 10.396, "beta": 91.5}, "sites": [["La", "4a", 0, 0, 0], ["Mn", "4e", 0, 0.3284, 0.25], ["Te", "4e", 0, 0.6646, 0.25], ["O", "8f", 0.1253, 0.4956, 0.3534], ["O", "8f", 0.1617, 0.1962, 0.8628], ["O", "8f", 0.1936, 0.1766, 0.3478]], "relaxed_in": "r²SCAN+U (U = 1.7 eV on Mn)", "starting_structure": "a calculated one from the Open Quantum Materials Database"}, "ground_state": {"method": "r²SCAN+U", "program": "dft", "energy_above_hull_meV_per_atom": 0, "magnetic_order": "ferromagnetic", "kind_of_order_is_decided_in_this_method": false}, "notes_on_the_results": {"notes": ["The gap of these bands, 1.34 eV, is well under HSE06's, 2.89, but HSE06 can overstate the gaps of such compounds, so either may be the nearer.", "The remaining notes are on the crystal's structure and ground state.", "The crystal's relaxation began in space group P-31c with 18 atoms in the primitive cell, and didn't keep that symmetry.", "The magnetic order is undecided, since the lowest states are too close to rank with confidence.", "The gap depends on the order: in r²SCAN+U and on the same k-points, another state, with opposed spins and no net moment, has a gap that is 0.16 eV wider."], "on_the_method": {"known_error": "We have no test on magnets or on bands as narrow as its electrons' and holes', whose masses depend strongly on the functional and the U, and whose real carriers often hop as small polarons."}}, "run_times": {"this_property": ["r²SCAN+U single point with band energies, 5 runs (18 atoms, 180 k-points, spin-polarised): from 21 s (bands at 65 k-points) to 62 s (bands at 320 k-points) on 16 vCPUs (AMD EPYC), summing to 3.4 min.", "BoltzTraP2, band interpolation and Boltzmann transport (18 atoms, 4 bands, 467 irreducible k-points): 5 s on 4 vCPUs (AMD EPYC).", "Together these used 55 vCPU-minutes."]}}